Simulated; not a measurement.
{"formula": "Mg3Cu2Ga9", "space_group": "Immm", "property": "Bader charges", "method": {"name": "r²SCAN, with Bader's analysis of the density", "program": "our DFT code", "known_error": "In our tests on over 100 crystals, our DFT code's and VASP's mean charges of an element differed by 0.01 e in the median, and by about 0.3 e at most, in perchlorates, where our DFT code's match a calculation with all the electrons."}, "notes": ["Sites are numbered by element in the order of the structure's list, and are given only where an element's atoms differ by 0.05 e or more.", "A Bader charge is not an oxidation state: in a salt it's usually smaller, and in an alloy it also counts how the atoms share the space.", "Our own script averages the atoms' charges, and gives any maximum of the density on a bond between two like atoms of a non-metal or metalloid to those atoms.", "Electrons between the atoms, as in an electride, count as an atom's unless the density has a maximum there."], "values": {"mean_charges_e": {"Mg": 1.58, "Cu": -0.38, "Ga": -0.44}, "charges_of_unlike_sites_e": {"Ga1": -0.42, "Ga2": -0.28, "Ga3": -0.61}, "mean_basin_volumes_Å3": {"Mg": 6.8, "Cu": 15.7, "Ga": 20.4}}, "structure": {"cell": {"a": 4.056, "b": 9.829, "c": 11.807}, "sites": [["Mg", "2a", 0, 0, 0], ["Mg", "4i", 0, 0, 0.3087], ["Cu", "4h", 0, 0.1869, 0.5], ["Ga", "2d", 0.5, 0, 0.5], ["Ga", "8l", 0, 0.2888, 0.1372], ["Ga", "8l", 0, 0.3719, 0.3479]], "relaxed_in": "r²SCAN", "starting_structure": "a calculated one from the Alexandria database"}, "ground_state": {"method": "r²SCAN", "program": "our DFT code", "energy_above_hull_meV_per_atom": 48, "magnetic_order": "none"}, "run_times": {"this_property": ["Our DFT code, r²SCAN single point with Bader charges (14 atoms, 375 k-points): 20 s on 16 vCPUs (AMD EPYC)."]}}